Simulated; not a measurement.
{"series": "Responses to fields and strains: ZrO2 with 2n B on cation sites and n anion vacancies, in a cell of 32 formula units, stress-free", "what_changes": "the number n", "about": "These values are gathered from the members' own records, and the series may have further members that aren't given here. A pair of members is compared in the methods that have both. The methods disagree on it if two put it in opposite orders, each by more than any stated margin, and it's otherwise too close to tell if one is within that margin. Signs are counted likewise. A percentage is null where the mean size is within the margin. Agreement between methods doesn't show that they're right.", "quantities": [{"quantity": "the polar phase's mean static permittivity", "methods_and_checks": ["DFT, for one domain at 0 K, from structures that the learned potential PET-MAD proposed. Each functional has its own relaxations. Against measurements, the static permittivity of stress-free cells in r²SCAN+rVV10 had errors of −31 to +145% (8 values) in HfO2 and its alloys and −11 to +27% (6 values) in ZrO2 and its alloys."], "members": [{"member": "n = 0 (Zr32O64)", "r²SCAN+rVV10": 25.0, "r²SCAN": 25.8, "PBEsol": 26.4, "LDA": 24.5, "HSE06": 24.8}, {"member": "n = 1 (Zr30B2O63)", "r²SCAN+rVV10": 23.7, "r²SCAN": 24.4, "PBEsol": 24.9, "LDA": 23.4, "HSE06": 23.3}, {"member": "n = 2 (Zr28B4O62)", "note": "In every method the polar cell lies 26% of the way from the pure phase to the tetragonal phase, so its piezoelectric constants can be far from an undistorted one's.", "r²SCAN+rVV10": 23.6, "PBEsol": 24.6, "LDA": 23.9}], "agreement": {"margin": 0.2, "all methods": {"on_each_member's_sign": {"agree": 3, "disagree": 0}, "on_each_pair's_order": {"agree": 2, "disagree": 1}}, "PBEsol against r²SCAN+rVV10": {"on_each_member's_sign": {"agree": 3, "disagree": 0}, "on_each_pair's_order": {"agree": 2, "disagree": 0, "too_close_to_tell": 1}, "mean_difference": 1.2, "mean_absolute_difference_as_percent_of_the_mean_size": 5.0, "mean_absolute_difference_in_changes_between_members_as_percent_of_their_mean_size": 28.6}, "LDA against r²SCAN+rVV10": {"on_each_member's_sign": {"agree": 3, "disagree": 0}, "on_each_pair's_order": {"agree": 2, "disagree": 0, "too_close_to_tell": 1}, "mean_difference": -0.167, "mean_absolute_difference_as_percent_of_the_mean_size": 1.5, "mean_absolute_difference_in_changes_between_members_as_percent_of_their_mean_size": 57.1}, "r²SCAN against r²SCAN+rVV10": {"on_each_member's_sign": {"agree": 2, "disagree": 0}, "on_each_pair's_order": {"agree": 1, "disagree": 0}, "mean_difference": 0.75, "mean_absolute_difference_as_percent_of_the_mean_size": 3.1, "mean_absolute_difference_in_changes_between_members_as_percent_of_their_mean_size": 7.7}, "HSE06 against r²SCAN+rVV10": {"on_each_member's_sign": {"agree": 2, "disagree": 0}, "on_each_pair's_order": {"agree": 1, "disagree": 0}, "mean_difference": -0.3, "mean_absolute_difference_as_percent_of_the_mean_size": 1.2, "mean_absolute_difference_in_changes_between_members_as_percent_of_their_mean_size": 15.4}}}, {"quantity": "the polar phase's e33, in C/m²", "methods_and_checks": ["DFT, for one domain at 0 K, from structures that the learned potential PET-MAD proposed. Each functional has its own relaxations. Signs are for an axis along the polarisation, as counted from the fluorite structure. This quantity wasn't checked against measurements in HfO2 or ZrO2."], "members": [{"member": "n = 0 (Zr32O64)", "r²SCAN+rVV10": -1.66, "r²SCAN": -1.48, "PBEsol": -1.56, "LDA": -1.78, "HSE06": -1.41}, {"member": "n = 1 (Zr30B2O63)", "r²SCAN+rVV10": -0.68, "r²SCAN": -0.54, "PBEsol": -0.61, "LDA": -0.77, "HSE06": -0.49}, {"member": "n = 2 (Zr28B4O62)", "note": "In every method the polar cell lies 26% of the way from the pure phase to the tetragonal phase, so its piezoelectric constants can be far from an undistorted one's.", "PBEsol": -0.76, "LDA": -0.7}]}, {"quantity": "the polar phase's d33 with its plane clamped, in pm/V", "methods_and_checks": ["DFT, for one domain at 0 K, from structures that the learned potential PET-MAD proposed. Each functional has its own relaxations. Signs are for an axis along the polarisation, as counted from the fluorite structure. This quantity wasn't checked against measurements in HfO2 or ZrO2."], "members": [{"member": "n = 0 (Zr32O64)", "r²SCAN+rVV10": -4.43, "r²SCAN": -3.9, "PBEsol": -4.29, "LDA": -4.76, "HSE06": -3.56}, {"member": "n = 1 (Zr30B2O63)", "r²SCAN+rVV10": -1.96, "r²SCAN": -1.57, "PBEsol": -1.82, "LDA": -2.2, "HSE06": -1.4}, {"member": "n = 2 (Zr28B4O62)", "note": "In every method the polar cell lies 26% of the way from the pure phase to the tetragonal phase, so its piezoelectric constants can be far from an undistorted one's.", "PBEsol": -2.4, "LDA": -2.09}]}, {"quantity": "the tetragonal phase's mean static permittivity", "methods_and_checks": ["DFT, for one domain at 0 K, from structures that the learned potential PET-MAD proposed. Each functional has its own relaxations. Against measurements, the static permittivity of stress-free cells in r²SCAN+rVV10 had errors of −31 to +145% (8 values) in HfO2 and its alloys and −11 to +27% (6 values) in ZrO2 and its alloys."], "members": [{"member": "n = 0 (Zr32O64)", "r²SCAN+rVV10": 48.7, "r²SCAN": 56.8, "PBEsol": 51.5, "LDA": 40.2, "HSE06": 52.3}, {"member": "n = 1 (Zr30B2O63)", "note": "In every method the tetragonal cell has distorted with the cell's own period, and only 30 to 53% of the Hf and Zr that could have eight bonds keep them. That can halve its permittivity.", "r²SCAN+rVV10": 29.9, "r²SCAN": 30.3, "PBEsol": 32.0, "LDA": 33.1, "HSE06": 29.2}, {"member": "n = 2 (Zr28B4O62)", "note": "No value in r²SCAN+rVV10. It distorted past our own limits for counting it as that phase."}], "agreement": {"margin": 0.4, "all methods": {"on_each_member's_sign": {"agree": 2, "disagree": 0}, "on_each_pair's_order": {"agree": 1, "disagree": 0}}, "r²SCAN against r²SCAN+rVV10": {"on_each_member's_sign": {"agree": 2, "disagree": 0}, "on_each_pair's_order": {"agree": 1, "disagree": 0}, "mean_difference": 4.25, "mean_absolute_difference_as_percent_of_the_mean_size": 10.8, "mean_absolute_difference_in_changes_between_members_as_percent_of_their_mean_size": 41.0}, "PBEsol against r²SCAN+rVV10": {"on_each_member's_sign": {"agree": 2, "disagree": 0}, "on_each_pair's_order": {"agree": 1, "disagree": 0}, "mean_difference": 2.45, "mean_absolute_difference_as_percent_of_the_mean_size": 6.2, "mean_absolute_difference_in_changes_between_members_as_percent_of_their_mean_size": 3.7}, "LDA against r²SCAN+rVV10": {"on_each_member's_sign": {"agree": 2, "disagree": 0}, "on_each_pair's_order": {"agree": 1, "disagree": 0}, "mean_difference": -2.65, "mean_absolute_difference_as_percent_of_the_mean_size": 14.9, "mean_absolute_difference_in_changes_between_members_as_percent_of_their_mean_size": 62.2}, "HSE06 against r²SCAN+rVV10": {"on_each_member's_sign": {"agree": 2, "disagree": 0}, "on_each_pair's_order": {"agree": 1, "disagree": 0}, "mean_difference": 1.45, "mean_absolute_difference_as_percent_of_the_mean_size": 5.5, "mean_absolute_difference_in_changes_between_members_as_percent_of_their_mean_size": 22.9}}}, {"quantity": "the monoclinic phase's mean static permittivity", "methods_and_checks": ["DFT, for one domain at 0 K, from structures that the learned potential PET-MAD proposed. Each functional has its own relaxations. Against measurements, the static permittivity of stress-free cells in r²SCAN+rVV10 had errors of −31 to +145% (8 values) in HfO2 and its alloys and −11 to +27% (6 values) in ZrO2 and its alloys."], "members": [{"member": "n = 0 (Zr32O64)", "r²SCAN+rVV10": 19.8, "r²SCAN": 20.1, "PBEsol": 20.6, "LDA": 19.5, "HSE06": 19.2}, {"member": "n = 1 (Zr30B2O63)", "r²SCAN+rVV10": 18.5, "r²SCAN": 19.0, "PBEsol": 19.5, "LDA": 18.2, "HSE06": 18.3}, {"member": "n = 2 (Zr28B4O62)", "r²SCAN+rVV10": 17.4, "r²SCAN": 17.8, "PBEsol": 18.2, "LDA": 17.1, "HSE06": 17.3}], "agreement": {"margin": 0.2, "all methods": {"on_each_member's_sign": {"agree": 3, "disagree": 0}, "on_each_pair's_order": {"agree": 3, "disagree": 0}}, "r²SCAN against r²SCAN+rVV10": {"on_each_member's_sign": {"agree": 3, "disagree": 0}, "on_each_pair's_order": {"agree": 3, "disagree": 0}, "mean_difference": 0.4, "mean_absolute_difference_as_percent_of_the_mean_size": 2.2, "mean_absolute_difference_in_changes_between_members_as_percent_of_their_mean_size": 8.3}, "PBEsol against r²SCAN+rVV10": {"on_each_member's_sign": {"agree": 3, "disagree": 0}, "on_each_pair's_order": {"agree": 3, "disagree": 0}, "mean_difference": 0.867, "mean_absolute_difference_as_percent_of_the_mean_size": 4.7, "mean_absolute_difference_in_changes_between_members_as_percent_of_their_mean_size": 8.3}, "LDA against r²SCAN+rVV10": {"on_each_member's_sign": {"agree": 3, "disagree": 0}, "on_each_pair's_order": {"agree": 3, "disagree": 0}, "mean_difference": -0.3, "mean_absolute_difference_as_percent_of_the_mean_size": 1.6, "mean_absolute_difference_in_changes_between_members_as_percent_of_their_mean_size": 0.0}, "HSE06 against r²SCAN+rVV10": {"on_each_member's_sign": {"agree": 3, "disagree": 0}, "on_each_pair's_order": {"agree": 3, "disagree": 0}, "mean_difference": -0.3, "mean_absolute_difference_as_percent_of_the_mean_size": 1.6, "mean_absolute_difference_in_changes_between_members_as_percent_of_their_mean_size": 20.8}}}]}